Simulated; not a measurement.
{"formula": "Li2PuBr6", "space_group": "P-31m", "property": "one free layer's structure and bands, and the energy to peel it off the crystal", "method": {"name": "r²SCAN+rVV10, with HSE06 for the gap that is marked so", "program": "dft", "known_error": "Layers with moments or a Hubbard U are all but untested against measurement, and in our tests of r²SCAN+rVV10 on others its exfoliation energies lay within the wide scatter of measurements for three crystals and 35% under the one measurement for a fourth, the gaps of 11 monolayers were on average a fifth narrower than tunnelling spectra give on a substrate (which itself narrows them), and the ionisation energies of three dichalcogenides were within 0.15 eV of the usual values on a substrate, so that with the narrow gaps their affinities came out 0.4 to 0.6 eV too large, while wide-gap BN's ionisation energy was 1.5 eV too small. Those tests were all without HSE06."}, "notes": ["Here k is in the reciprocal vectors of the layer's cell.", "The f electrons may fill other orbitals in each run in HSE06 or with spin–orbit coupling, which isn't checked, so those gaps are less sure.", "The layer's other figures leave out spin–orbit coupling.", "The free layer keeps the order of spins that it has within the crystal, and no other was tried.", "The crystal's spins or orbitals distort it. The bulk structure given here averages that out, but the layer keeps it, and its strain and contacts are counted from the distorted crystal.", "The shortest contact between the crystal's layers is Br–Br.", "The layer was relaxed with about 14 Å of vacuum between its images, keeping its symmetry, and wasn't tested for distortions or unstable vibrations. Its cell is converged to about 0.3% by its stress, with any steps made between relaxations in fixed cells.", "The space group and the ground state are the bulk crystal's, as are the sizes of the errors in the later notes, though their warnings about the method hold for the layer too.", "The remaining notes are on the crystal's structure and ground state.", "A partly filled 5f shell has several states in r²SCAN, and a calculation can end in one that is up to 0.1 eV per atom above the lowest, with another gap and another ranking of the magnetic orders.", "r²SCAN puts the filled 5f levels of plutonium too high and the empty ones too low, so the real gap may be much wider than r²SCAN's, as it was by 1.5 to 2 eV in our tests of three dioxides.", "With spin–orbit coupling a gap in r²SCAN+rVV10 is usually too narrow, so it needn't be nearer the real one than the gap without.", "r²SCAN+rVV10 can choose the wrong magnetic order, or give one to a crystal that really has none."], "caution": "Some of these results are doubtful; see the notes after them.", "values": {"exfoliation_energy_meV_per_Å2": 11.6, "exfoliation_energy_meV_per_atom": 52, "layer_band_gap_eV": 0.95, "layer_gap_is_direct": null, "layer_least_direct_gap_within_one_spin_eV": 1.03, "layer_least_direct_gap_at": "Γ", "layer_band_gap_hse06_eV": 2.32, "layer_band_gap_with_spin_orbit_eV": 1.13, "layer_ionisation_energy_eV": 7.32, "layer_electron_affinity_eV": 6.38, "layer_magnetic_order": "ferromagnetic", "layer_net_moment_μB_per_formula_unit": 4.0, "layer_thickness_between_outermost_nuclei_Å": 3.09, "layer_strain_when_freed_percent": 0.2, "layer_spacing_in_the_crystal_Å": 6.26, "shortest_contact_between_layers_Å": 3.9}, "structure": {"free_layer": {"layer_group_in_its_standard_setting": "c2/m11", "cell": {"a": 6.803, "b": 6.803, "gamma": 119.19}, "columns": ["element", "x", "y", "height_Å", "moment_within_its_sphere_μB"], "atoms": [["Li", 0.3332, 0.6668, 0.0, 0.0], ["Li", 0.6668, 0.3332, 0.0, 0.0], ["Pu", 0.0, 0.0, 0.0, 4.02], ["Br", 0.0061, 0.3389, -1.545, -0.04], ["Br", 0.3389, 0.0061, -1.545, -0.04], ["Br", 0.6651, 0.6651, -1.52, -0.04], ["Br", 0.3349, 0.3349, 1.52, -0.04], ["Br", 0.6611, 0.9939, 1.545, -0.04], ["Br", 0.9939, 0.6611, 1.545, -0.04]], "relaxed_in": "r²SCAN+rVV10"}, "bulk_crystal": {"cell": {"a": 6.819, "c": 6.265}, "sites": [["Li", "2c", "1/3", "2/3", 0], ["Pu", "1a", 0, 0, 0], ["Br", "6k", 0.3361, 0, 0.2451]], "relaxed_in": "r²SCAN+rVV10", "starting_structure": "a guess, made by putting other elements into another crystal's structure, and relaxing or resizing it with learned potentials"}}, "ground_state": {"method": "r²SCAN+rVV10", "program": "dft", "energy_above_hull_meV_per_atom": 0, "magnetic_order": "ferromagnetic", "kind_of_order_is_decided_in_this_method": false}, "notes_on_the_results": {"notes": ["The layer's gap comes out indirect, with its valence top at Γ and its conduction bottom at a point near k = (0.23, 0.23), but by under 0.1 eV, too little for the method to settle.", "In HSE06, by the DFT code, at the same positions and without spin–orbit coupling, the layer's gap is 2.32 eV. The crystal's gap in HSE06 is 2.17 eV.", "In the DFT code's r²SCAN+rVV10, the layer's gap is 1.13 eV with spin–orbit coupling and 0.95 eV without. The run with the coupling was started with the spins along the layer's normal.", "The layer keeps about the crystal's gap, which suggests that its f electrons fill the same orbitals. If they don't, the exfoliation energy may be far off.", "The remaining notes are on the crystal's structure and ground state.", "The ground state's moments on plutonium are the spins alone, without the orbital moments that spin–orbit coupling brings. The real moments on plutonium, and their order, may be quite different, or they may vanish.", "The magnetic order is undecided, since the lowest states are too close to rank with confidence.", "The gap depends on the order: in r²SCAN+rVV10 and on the same k-points, another state, with opposed spins and no net moment, has a gap that is 0.09 eV wider.", "A distortion to a lower symmetry strains the crystal by up to 1.1% and shifts atoms by up to 0.02 Å, which is averaged out in the structure that is given."]}, "run_times": {"this_property": ["r²SCAN+rVV10 single point, 8 runs (18 atoms, spin-polarised): from 41 s to 3.9 min (both of those: 90 k-points) on 16 vCPUs, summing to 16 min.", "r²SCAN+rVV10 single point (9 atoms, 25 k-points, spin-polarised, cell with vacuum): 4.6 min on 4 vCPUs (Intel Xeon).", "r²SCAN+rVV10 relaxation in a fixed cell, 4 runs (18 atoms, 15 k-points, spin-polarised, cell with vacuum): from 96 s (2 steps) to 5.3 min (3 steps) on 16 vCPUs, summing to 15 min.", "r²SCAN+rVV10 single point with band energies, 5 runs (9 atoms, spin-polarised, cell with vacuum): from 43 s (24 k-points, bands at 17 k-points) to 1.8 min (25 k-points, bands at 29 k-points) on 16 vCPUs, summing to 5.5 min.", "HSE06 single point with band energies, 2 runs (9 atoms, 12 k-points, bands at 2 k-points, spin-polarised, cell with vacuum): 3.7 to 10 min each on 32 vCPUs (Intel Xeon).", "HSE06 single point with band energies, 2 runs (9 atoms, 36 k-points, bands at 1 k-point, spin-polarised): 2.4 to 12 min each on 16 vCPUs.", "PBEsol+U single point, 5 runs (9 atoms, spin-polarised): from 13 s to 1.7 min (both of those: 9 k-points, cell with vacuum) on 4 vCPUs (Intel Xeon), summing to 3.5 min.", "PBEsol+U search for the lowest filling of the orbitals, 2 runs (9 atoms, spin-polarised, light settings): 50 s (9 k-points, cell with vacuum) and 2.3 min (12 k-points) on 4 vCPUs (Intel Xeon).", "r²SCAN+rVV10+SOC single point with band energies, 2 runs (9 atoms, 24 k-points, cell with vacuum): 5.1 min (with a search for the band edges over many further k-points) and 6.1 min (bands at 17 k-points) on 16 vCPUs (Intel Xeon).", "Together these used 25 vCPU-hours."]}}